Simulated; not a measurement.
{"series": "A free film of polar orthorhombic (Pca2₁) Hf0.5Zr0.5O2 with (101) faces, 8 layers of cations thick, at its crystal's own lattice, with 2 × (H2O taken up) on each face of the cell", "what_changes": "what cancels the polarisation's bound charge", "about": "These values are gathered from the members' own records, and the series may have further members that aren't given here. A pair of members is compared in the methods that have both. The methods disagree on it if two put it in opposite orders, each by more than any stated margin, and it's otherwise too close to tell if one is within that margin. Signs are counted likewise. A percentage is null where the mean size is within the margin. Agreement between methods doesn't show that they're right.", "quantities": [{"quantity": "the film's energy over the compound's usual crystal, against free H2O at 0 K, in meV per cation", "methods_and_checks": [{"for": ["nothing"], "about": "Single points, in VASP unless another code is named, on r²SCAN+rVV10 structures that the learned potential PET-MAD searched, at 0 K with static nuclei. One-shot HSE06 is HSE06's energy and levels on r²SCAN+rVV10's orbitals, without self-consistency. r²SCAN+rVV10's adsorption energies of water, with no vibrations, against 10 heats measured on oxides' powders: 39% off on average (our mark is 25%), and 10 are too large in size; the changes between them are 59% off (mark 50%), and 26 of 33 go the right way. This missed our marks. r²SCAN+rVV10's adsorption energies of water and ammonia, with no vibrations, against 6 from thermal desorption off single faces of TiO2 and MgO: 24% off on average (our mark is 25%), and 5 are too large in size; the changes between them are 40% off (mark 50%), and 6 of 6 go the right way. This met our marks. r²SCAN+rVV10's surface energies with water, against 7 measured on powders: 62% off on average (our mark is 25%), and 0 are too large in size; the changes between them are 92% off (mark 50%), and 13 of 17 go the right way. This missed our marks. A search with twice the effort, from another seed, found a lower form, by over 0.02 J/m², in 3 of 34 films with an ending or moved ions that keep their phase. The largest gain was 0.09 J/m², or 8% of their mean surface energy. The records give the forms so found, but a film with no such start may have missed as much."}, {"for": ["1 × (H⁺ taken off on the polarisation's positive face and H⁺ added on its negative one)"], "about": "Single points, in VASP unless another code is named, on r²SCAN+rVV10 structures that the learned potential PET-MAD searched, at 0 K with static nuclei. One-shot HSE06 is HSE06's energy and levels on r²SCAN+rVV10's orbitals, without self-consistency. It hasn't been checked against measurements. A search with twice the effort, from another seed, found a lower form, by over 0.02 J/m², in 3 of 34 films with an ending or moved ions that keep their phase. The largest gain was 0.09 J/m², or 8% of their mean surface energy. The records give the forms so found, but a film with no such start may have missed as much."}], "members": [{"member": "nothing", "note": "A film that we count as having left this phase is 0.34 J/m² lower in r²SCAN+rVV10. Its faces have over 11 μC/cm² of uncancelled charge. Any faces with which it leaves its phase are passed over, so its faces needn't be those that it has at other thicknesses. The bare film that its change counts from is only metastable, 0.21 J/m² over one that has left the phase, in r²SCAN+rVV10.", "r²SCAN+rVV10": 196.8, "r²SCAN": 170.6, "PBEsol": 151.0, "LDA": 117.3, "one-shot HSE06": 174.6}, {"member": "1 × (H⁺ taken off on the polarisation's positive face and H⁺ added on its negative one)", "note": "The bare film that its change counts from is only metastable, 0.21 J/m² over one that has left the phase, in r²SCAN+rVV10.", "r²SCAN+rVV10": 139.4, "r²SCAN": 118.4, "PBEsol": 111.0, "LDA": 80.4, "one-shot HSE06": 132.8}], "agreement": {"margin": 3.0, "all methods": {"on_each_member's_sign": {"agree": 2, "disagree": 0}, "on_each_pair's_order": {"agree": 1, "disagree": 0}}, "r²SCAN against r²SCAN+rVV10": {"on_each_member's_sign": {"agree": 2, "disagree": 0}, "on_each_pair's_order": {"agree": 1, "disagree": 0}, "mean_difference": -23.6, "mean_absolute_difference_as_percent_of_the_mean_size": 14.0, "mean_absolute_difference_in_changes_between_members_as_percent_of_their_mean_size": 9.1}, "PBEsol against r²SCAN+rVV10": {"on_each_member's_sign": {"agree": 2, "disagree": 0}, "on_each_pair's_order": {"agree": 1, "disagree": 0}, "mean_difference": -37.1, "mean_absolute_difference_as_percent_of_the_mean_size": 22.1, "mean_absolute_difference_in_changes_between_members_as_percent_of_their_mean_size": 30.3}, "LDA against r²SCAN+rVV10": {"on_each_member's_sign": {"agree": 2, "disagree": 0}, "on_each_pair's_order": {"agree": 1, "disagree": 0}, "mean_difference": -69.2, "mean_absolute_difference_as_percent_of_the_mean_size": 41.2, "mean_absolute_difference_in_changes_between_members_as_percent_of_their_mean_size": 35.7}, "one-shot HSE06 against r²SCAN+rVV10": {"on_each_member's_sign": {"agree": 2, "disagree": 0}, "on_each_pair's_order": {"agree": 1, "disagree": 0}, "mean_difference": -14.4, "mean_absolute_difference_as_percent_of_the_mean_size": 8.6, "mean_absolute_difference_in_changes_between_members_as_percent_of_their_mean_size": 27.2}}}, {"quantity": "the film's gap, in eV", "methods_and_checks": ["Single points, in VASP unless another code is named, on r²SCAN+rVV10 structures that the learned potential PET-MAD searched, at 0 K with static nuclei. One-shot HSE06 is HSE06's energy and levels on r²SCAN+rVV10's orbitals, without self-consistency. The crystals' ionisation energies in HSE06, one-shot or self-consistent, against 9 from photoemission on oxides and GaN: 7% off on average (our mark is 10%), and 3 are too large in size; the changes between them are 71% off (mark 50%), and 24 of 27 go the right way. This missed our marks. A search with twice the effort, from another seed, found a lower form, by over 0.02 J/m², in 3 of 34 films with an ending or moved ions that keep their phase. The largest gain was 0.09 J/m², or 8% of their mean surface energy. The records give the forms so found, but a film with no such start may have missed as much. With hydrogen on the faces, the levels depend on which of several nearly tied arrangements is lowest. In 33 of our first 94 watered films with several forms, those within 0.1 eV of each other differed by over 0.5 eV in the vacuum's step, and by up to 1.9 eV, or 30% of an ionisation energy. One-shot gaps are wider than self-consistent ones by 10% in TiO2, 32% in CeO2, and within 5% of them in our other compounds that had both."], "members": [{"member": "nothing", "note": "A film that we count as having left this phase is 0.34 J/m² lower in r²SCAN+rVV10. Its faces have over 11 μC/cm² of uncancelled charge. Any faces with which it leaves its phase are passed over, so its faces needn't be those that it has at other thicknesses. The bare film that its change counts from is only metastable, 0.21 J/m² over one that has left the phase, in r²SCAN+rVV10.", "r²SCAN+rVV10": 3.3, "one-shot HSE06": 4.46}, {"member": "1 × (H⁺ taken off on the polarisation's positive face and H⁺ added on its negative one)", "note": "The bare film that its change counts from is only metastable, 0.21 J/m² over one that has left the phase, in r²SCAN+rVV10.", "r²SCAN+rVV10": 4.29, "one-shot HSE06": 5.53}], "agreement": {"margin": 0.05, "one-shot HSE06 against r²SCAN+rVV10": {"on_each_member's_sign": {"agree": 2, "disagree": 0}, "on_each_pair's_order": {"agree": 1, "disagree": 0}, "mean_difference": 1.2, "mean_absolute_difference_as_percent_of_the_mean_size": 31.6, "mean_absolute_difference_in_changes_between_members_as_percent_of_their_mean_size": 8.1}}}, {"quantity": "the vacuum's level beside the polarisation's negative face, over that beside its positive one, in eV", "methods_and_checks": ["Single points, in VASP unless another code is named, on r²SCAN+rVV10 structures that the learned potential PET-MAD searched, at 0 K with static nuclei. One-shot HSE06 is HSE06's energy and levels on r²SCAN+rVV10's orbitals, without self-consistency. It hasn't been checked against measurements. A search with twice the effort, from another seed, found a lower form, by over 0.02 J/m², in 3 of 34 films with an ending or moved ions that keep their phase. The largest gain was 0.09 J/m², or 8% of their mean surface energy. The records give the forms so found, but a film with no such start may have missed as much. With hydrogen on the faces, the levels depend on which of several nearly tied arrangements is lowest. In 33 of our first 94 watered films with several forms, those within 0.1 eV of each other differed by over 0.5 eV in the vacuum's step, and by up to 1.9 eV, or 30% of an ionisation energy."], "members": [{"member": "nothing", "note": "A film that we count as having left this phase is 0.34 J/m² lower in r²SCAN+rVV10. Its faces have over 11 μC/cm² of uncancelled charge. Any faces with which it leaves its phase are passed over, so its faces needn't be those that it has at other thicknesses. The bare film that its change counts from is only metastable, 0.21 J/m² over one that has left the phase, in r²SCAN+rVV10.", "r²SCAN+rVV10": 2.2, "r²SCAN": 2.2, "PBEsol": 2.02, "LDA": 2.04}, {"member": "1 × (H⁺ taken off on the polarisation's positive face and H⁺ added on its negative one)", "note": "The bare film that its change counts from is only metastable, 0.21 J/m² over one that has left the phase, in r²SCAN+rVV10.", "r²SCAN+rVV10": -1.26, "r²SCAN": -1.27, "PBEsol": -1.16, "LDA": -1.14}], "agreement": {"margin": 0.05, "all methods": {"on_each_member's_sign": {"agree": 2, "disagree": 0}, "on_each_pair's_order": {"agree": 1, "disagree": 0}}, "r²SCAN against r²SCAN+rVV10": {"on_each_member's_sign": {"agree": 2, "disagree": 0}, "on_each_pair's_order": {"agree": 1, "disagree": 0}, "mean_difference": -0.005, "mean_absolute_difference_as_percent_of_the_mean_size": 0.3, "mean_absolute_difference_in_changes_between_members_as_percent_of_their_mean_size": 0.3}, "PBEsol against r²SCAN+rVV10": {"on_each_member's_sign": {"agree": 2, "disagree": 0}, "on_each_pair's_order": {"agree": 1, "disagree": 0}, "mean_difference": -0.04, "mean_absolute_difference_as_percent_of_the_mean_size": 8.1, "mean_absolute_difference_in_changes_between_members_as_percent_of_their_mean_size": 8.1}, "LDA against r²SCAN+rVV10": {"on_each_member's_sign": {"agree": 2, "disagree": 0}, "on_each_pair's_order": {"agree": 1, "disagree": 0}, "mean_difference": -0.02, "mean_absolute_difference_as_percent_of_the_mean_size": 8.1, "mean_absolute_difference_in_changes_between_members_as_percent_of_their_mean_size": 8.1}}}, {"quantity": "the polar shift in the film's middle, as a percentage of the crystal's", "methods_and_checks": ["Single points, in VASP unless another code is named, on r²SCAN+rVV10 structures that the learned potential PET-MAD searched, at 0 K with static nuclei. One-shot HSE06 is HSE06's energy and levels on r²SCAN+rVV10's orbitals, without self-consistency. It hasn't been checked against measurements. A search with twice the effort, from another seed, found a lower form, by over 0.02 J/m², in 3 of 34 films with an ending or moved ions that keep their phase. The largest gain was 0.09 J/m², or 8% of their mean surface energy. The records give the forms so found, but a film with no such start may have missed as much. With hydrogen on the faces, the levels depend on which of several nearly tied arrangements is lowest. In 33 of our first 94 watered films with several forms, those within 0.1 eV of each other differed by over 0.5 eV in the vacuum's step, and by up to 1.9 eV, or 30% of an ionisation energy."], "members": [{"member": "nothing", "note": "A film that we count as having left this phase is 0.34 J/m² lower in r²SCAN+rVV10. Its faces have over 11 μC/cm² of uncancelled charge. Any faces with which it leaves its phase are passed over, so its faces needn't be those that it has at other thicknesses. The bare film that its change counts from is only metastable, 0.21 J/m² over one that has left the phase, in r²SCAN+rVV10.", "r²SCAN+rVV10": 51.0}, {"member": "1 × (H⁺ taken off on the polarisation's positive face and H⁺ added on its negative one)", "note": "The bare film that its change counts from is only metastable, 0.21 J/m² over one that has left the phase, in r²SCAN+rVV10.", "r²SCAN+rVV10": 106.0}]}]}